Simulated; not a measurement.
{"formula": "K3Er2ScSe6", "space_group": "C2/m", "property": "refractive index and optical absorption", "method": {"name": "r²SCAN+rVV10 by independent particles, moved to HSE06's gap, without excitons, local fields, phonons or spin–orbit coupling", "program": "our DFT code", "known_error": "We have no test with 4f electrons held in the core, and in our tests on 54 other crystals with direct gaps over 1.2 eV, it missed the refractive index measured below the gap by 3% on average."}, "notes": ["The 4f electrons of Er are held in the core, so every transition from or to them is missing, and the real crystal can absorb light below these onsets.", "The onsets share the error of HSE06's gap. In our tests on six semiconductors with 4f electrons in the core, HSE06's gap was narrower than the measured one, mostly an edge of absorption, by 0.35 eV on average and by up to 0.6.", "Coordinates of k are in the reciprocal axes of the conventional cell.", "The remaining notes are on the crystal's structure and ground state.", "Er is calculated as trivalent, with its 4f electrons held in the core, so their moment and levels are left out. Its PAW file is pslibrary's, regenerated with an added f projector that was set by agreement with VASP.", "The gap in r²SCAN+rVV10 is usually too narrow, but the 4f levels that are left out, above all Pr's and Tb's, can really lie inside a wide gap, and make the real one narrower still."], "values": {"refractive_index_at_long_wavelengths": 2.31, "electronic_permittivity": 5.35, "refractive_index_at_589_nm": 2.47, "refractive_index_at_589_nm_by_polarisation": {"perpendicular to the ab plane": 2.34, "along b": 2.53, "along a": 2.53}, "birefringence_at_long_wavelengths": 0.138, "birefringence_at_589_nm": 0.197, "abbe_number": 10, "onset_of_direct_absorption_at_1_per_μm_eV": 3.34, "onset_above_band_gap_eV": 0.78, "onset_of_direct_absorption_at_10_per_μm_eV": 3.47, "direct_absorption_at_589_nm_per_μm": 0, "efficiency_of_an_ideal_solar_cell_0.5_μm_thick_by_direct_absorption_percent": 1.6}, "structure": {"cell": {"a": 7.066, "b": 12.238, "c": 7.897, "beta": 107.37}, "sites": [["K", "2a", 0, 0, 0], ["K", "4g", 0, 0.3312, 0], ["Er", "4h", 0, 0.1664, 0.5], ["Sc", "2d", 0, 0.5, 0.5], ["Se", "4i", 0.2436, 0, 0.7034], ["Se", "8j", 0.2297, 0.3378, 0.7027]], "relaxed_in": "r²SCAN+rVV10", "starting_structure": "a calculated one from the Alexandria database"}, "ground_state": {"method": "r²SCAN+rVV10", "program": "our DFT code", "energy_above_hull_meV_per_atom": 4, "magnetic_order_without_4f_moments": "none"}, "notes_on_the_results": {"notes": ["Every transition is moved up by 0.59 eV, which makes the least direct gap 3.18 eV, as in HSE06. The band gap in HSE06 is 2.56 eV, and without phonons nothing is absorbed between the two.", "The transition across r²SCAN+rVV10's least direct gap, at a point near k = (0, 0.89, 0), is forbidden or nearly so: its Kane energy 2|p|²/m is under 0.01 eV. The first transition at that point whose mean Kane energy is 1 eV or more lies 0.47 eV higher.", "Some polarisation reaches 1 per μm at 3.32 eV, and at 3.46 eV all of them do, a spread of 0.14 eV. The first polarisation lies along b and the last perpendicular to the ab plane, 90° apart.", "Up to 10 eV, the mean ε₂, smoothed by 0.1 eV, has peaks of 7.8 at 3.8 eV, 6.2 at 5.0 eV and 7.0 at 7.7 eV.", "Sunlight (AM1.5G) offers 5.4 mA/cm² above the band gap of 2.56 eV, of which a film 500 nm thick on a mirror, with no reflection at its front, absorbs 0.8 by direct transitions. With only the radiative loss of a perfect absorber with that gap, a film's efficiency would be 1.6%. With so indirect a gap a real film also absorbs with a phonon's help, as silicon does, and could be far more efficient."]}, "run_times": {"this_property": ["Our DFT code, HSE06 single point with band energies (12 atoms, 30 k-points, bands at 5 k-points): 3.3 min on 16 vCPUs (Intel Xeon).", "Our DFT code, r²SCAN+rVV10 single point with independent-particle optics (12 atoms, 60 k-points, 30-point k-mesh for the optics, 152 bands, k·p interpolation between the k-points): 51 s on 4 vCPUs (AMD EPYC).", "Our DFT code, r²SCAN+rVV10 single point with independent-particle optics (12 atoms, 60 k-points, 1 k-point for the optics, 41 empty bands): 22 s on 4 vCPUs (AMD EPYC).", "Together these used 58 vCPU-minutes."]}}